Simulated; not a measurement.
{"formula": "RbCaPuCl6", "space_group": "P-31c", "property": "relaxed structure and formation energy", "method": {"name": "r²SCAN+U (U = 1 eV on Pu)", "program": "dft", "known_error": "On 18 oxides and halides of Np and Pu in our tests, each left out of the fit of its elements' energies, it missed measured formation enthalpies by 0.04 eV per atom on average, but, partly against estimated enthalpies, it put some halides 0.05 to 0.27 too low."}, "notes": ["A learned potential took the relaxation's first steps, and DFT finished it. No distortion of lower symmetry was looked for, except any that an order of spins or orbitals brings, so the crystal may be unstable against one.", "The values with spin–orbit coupling rest on a further run, with no atom moved and the spins started along c. All the others leave it out.", "The hull is built from a list of measured and predicted phases of these elements, in the same method. Most of those were relaxed by a learned potential and then loosely by DFT, which in a few left the potential's cell as it was.", "The energies of the metals with a U, and of O₂, F₂ and Cl₂, each have a shift that is fitted to measured formation enthalpies.", "The density takes Pu's mass number as 244.", "The formation energy is relative to bcc Rb, fcc Ca, Pu's fitted energy and Cl₂'s fitted energy.", "Our list of phases has no other structure of this formula, so none was compared.", "The moments on plutonium are the spins alone, without the orbital moment, which opposes the spin and is usually as large or larger. The real moments on plutonium, and their order, may be quite different, or they may vanish. With five 5f electrons plutonium's real moment is about 1 μB at most, and with six it is zero, so a larger spin here doesn't mean a larger real moment.", "Plutonium has no stable isotope, so this crystal is radioactive.", "The formation energy isn't corrected for spin–orbit coupling.", "In our tests on NpO₂ and PuO₂, the gap in r²SCAN+U was 0.9 to 1.4 eV too narrow (against the measured gaps in McCleskey et al., J. Appl. Phys. 113, 013515, 2013).", "With spin–orbit coupling a gap in r²SCAN+U is usually too narrow, so it needn't be nearer the real one than the gap without.", "r²SCAN+U can choose the wrong magnetic order, or give one to a crystal that really has none."], "caution": "Some of these results are doubtful; see the notes after them.", "structure": {"cell": {"a": 7.209, "c": 13.918}, "sites": [["Rb", "2b", 0, 0, 0], ["Ca", "2c", "1/3", "2/3", 0.25], ["Pu", "2d", "2/3", "1/3", 0.25], ["Cl", "12i", 0, 0.371, 0.6408]], "relaxed_in": "r²SCAN+U (U = 1 eV on Pu)", "before_relaxation": {"source": "a calculated one from the Alexandria database", "space_group": "P-31c", "cell": {"a": 7.258, "c": 14.138}, "sites": [["Rb", "2b", 0, 0, 0], ["Ca", "2c", "1/3", "2/3", 0.25], ["Pu", "2d", "2/3", "1/3", 0.25], ["Cl", "12i", 0.0024, 0.3729, 0.643]]}}, "values": {"formation_energy_eV_per_atom": -2.507, "energy_above_hull_meV_per_atom": 19, "band_gap_eV": 2.03, "gap_is_direct": true, "least_direct_gap_eV": 2.03, "density_g_per_cm3": 3.09, "volume_Å3_per_atom": 34.8, "magnetic_order": "ferromagnetic", "kind_of_order_is_decided_in_this_method": false, "net_moment_μB_per_formula_unit": 5.0, "band_gap_with_spin_orbit_eV": 1.88, "dimensions_of_bonding": 3, "is_polar": false, "nearest_neighbours_Å": {"Ca–Cl": 2.74, "Pu–Cl": 2.74, "Rb–Cl": 3.32}, "neighbours": {"Rb": "6 Cl at 3.32 Å [RbCl₆ octahedron]", "Ca": "6 Cl at 2.74 Å [CaCl₆ octahedron, angles 81 to 95°]", "Pu": "6 Cl at 2.74 Å [PuCl₆ octahedron, angles 81 to 95°]", "Cl": "1 Pu at 2.74 Å, 1 Ca at 2.74 Å and 1 Rb at 3.32 Å"}, "lowest_mixture_of_other_formulas": [{"formula": "Rb2PuCl5", "space_group": "Pnma", "share_of_atoms": 0.444, "formation_energy_eV_per_atom": -2.41, "structure_is_from": "the Materials Project"}, {"formula": "CaCl2", "space_group": "Pbcn", "share_of_atoms": 0.333, "formation_energy_eV_per_atom": -2.724, "structure_is_from": "the Materials Project"}, {"formula": "PuCl3", "space_group": "P6_3/m", "share_of_atoms": 0.222, "formation_energy_eV_per_atom": -2.461, "structure_is_from": "the Materials Project"}], "energy_above_that_mixture_meV_per_atom": 19}, "notes_on_the_results": {"notes": ["Through its 6 Cl, Ca shares edges with 3 Pu. Through its 6 Cl, Pu shares edges with 3 Ca. That count leaves out Rb.", "The magnetic order is undecided, since the lowest states are too close to rank with confidence. The spins lie 7.2 Å or more apart and hardly couple, so they would be paramagnetic at all but the lowest temperatures.", "An order of the f orbitals strains the crystal by up to 0.3% and shifts atoms by up to 0.03 Å, which is averaged out in the structure that is given.", "Occupations of the f shells' natural orbitals, out of 1 for each spin, with U = 1 eV on Pu: Pu, majority 1.00, 0.99 × 4, 0.07, 0.06 and minority 0.04 × 2, 0.03, 0.02, 0.01 × 2, 0.00. These 5f orbitals are found without spin–orbit coupling, which would mix them, so the real states are combinations of them.", "The electrons with a U may settle in several states, and this is the lowest that a search found in this cell. The orbitals with a U have less symmetry than the starting structure, and the atoms were free to follow.", "The band gap is direct, at M. Both edges of the gap belong to the majority spin. The valence bands are as high at L, to within 0.01 eV."]}, "run_times": {"relaxation_and_ground_state": ["The learned potential PET-OMat, first guess at the structure, which DFT may not use (18 atoms): 10 s on 4 vCPUs (Intel Xeon).", "r²SCAN+U single point, 10 runs (18 atoms, spin-polarised): from 52 s (8 k-points, light settings) to 9.3 min (32 k-points) on 4 vCPUs (Intel Xeon), summing to 34 min.", "r²SCAN+U single point, 11 runs (spin-polarised): from 17 s (36 atoms, 12 k-points, light settings) to 6.5 min (18 atoms, 32 k-points) on 16 vCPUs, summing to 18 min.", "r²SCAN+U search for the lowest filling of the orbitals, 3 runs (18 atoms, 4 k-points, spin-polarised, light settings): 39 s to 6.9 min each on 4 vCPUs (Intel Xeon), summing to 14 min.", "r²SCAN+U single point, with its SCF unconverged (18 atoms, 32 k-points, spin-polarised): 17 min on 4 vCPUs (Intel Xeon).", "r²SCAN+U relaxation, 5 runs (18 atoms, spin-polarised): from 70 s (16 k-points, 6 steps) to 20 min (16 k-points, 12 steps) on 16 vCPUs, summing to 28 min.", "r²SCAN+U single point with band energies, 3 runs (18 atoms, spin-polarised): from 58 s (60 k-points, bands at 45 k-points) to 2.1 min (60 k-points, bands at 27 k-points) on 16 vCPUs, summing to 4.3 min.", "r²SCAN+U+SOC single point with band energies, 2 runs (18 atoms, 12 k-points): 8.7 min (bands at 13 k-points) and 44 min (with a search for the band edges over many further k-points) on 16 vCPUs (Intel Xeon).", "Together these used 32 vCPU-hours."]}}